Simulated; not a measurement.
{"formula": "Mg4In2Ga", "space_group": "Cmcm", "property": "plasma frequency and Fermi velocity", "method": {"name": "r²SCAN", "program": "The DFT code and BoltzTraP2 26.3.1", "known_error": "In our tests on 28 metals, its plasma frequencies missed the measured ones by 13% in the median and were mostly too high, most of all in the magnets Fe and FeSn, at 1.7 and 2.6 times the measured."}, "notes": ["BoltzTraP2 interpolated the bands from 2134 irreducible k-points. The sums over the Fermi surface are at 300 K, without spin–orbit coupling. The plasma frequency is Drude's, unscreened. All electrons are taken to have one mean free path λ, which isn't calculated. Correlations that make electrons heavier are left out."], "caution": "The crystal's structure or ground state is in some doubt; see the notes after the results.", "structure": {"cell": {"a": 4.524, "b": 9.15, "c": 15.25}, "sites": [["Mg", "4a", 0, 0, 0], ["Mg", "4c", 0, 0.3162, 0.25], ["Mg", "8f", 0, 0.3825, 0.6465], ["In", "8f", 0, 0.3082, 0.0593], ["Ga", "4c", 0, 0.0046, 0.25]], "relaxed_in": "r²SCAN", "starting_structure": "a calculated one from the Alexandria database"}, "values": {"plasma_frequency_eV": 5.54, "rms_fermi_velocity_1e5_m_per_s": 8.42, "resistivity_times_mean_free_path_1e-16_ohm_m2": 14.5, "lowest_plasma_frequency_eV": 5.26, "highest_plasma_frequency_eV": 5.9, "resistivity_times_mean_free_path_along_best_axis_1e-16_ohm_m2": 13.8, "resistivity_times_mean_free_path_along_worst_axis_1e-16_ohm_m2": 15.2}, "ground_state": {"method": "r²SCAN", "program": "dft", "energy_above_hull_meV_per_atom": 86, "magnetic_order": "none"}, "notes_on_the_results": {"notes": ["The plasma frequency is 5.90 eV along c, 5.46 along a and 5.26 along b, with a root mean square of 5.54. On their own k-mesh, these sums have 0.37 states per eV and atom at the Fermi level.", "The resistivity times λ is 13.8 × 10⁻¹⁶ Ω m² along c, 14.5 along a and 15.2 along b, with a harmonic mean of 14.5.", "The remaining notes are on the crystal's structure and ground state.", "The crystal's relaxation moved far from the starting structure."]}, "run_times": {"this_property": ["r²SCAN single point with band energies, 10 runs (14 atoms, 225 k-points): from 12 s (bands at 59 k-points) to 87 s (bands at 1,067 k-points) on 16 vCPUs (Intel Xeon), summing to 7.4 min.", "BoltzTraP2, band interpolation and Boltzmann transport, 5 runs (14 atoms): from 6 s (9 bands, 59 irreducible k-points) to 31 s (10 bands, 2,134 irreducible k-points) on 4 vCPUs (AMD EPYC), summing to 72 s.", "Together these used 2.1 vCPU-hours."]}}